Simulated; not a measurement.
{"formula": "Pd2Al", "space_group": "Pnma", "property": "relaxed structure and ground state", "method": {"name": "MS2", "program": "VASP 6.6.1", "in_general": "The crystal is relaxed with density functional theory in VASP, a plane-wave PAW code, using MS2, a meta-GGA functional, with spin. DFT starts from a learned potential's guess (PET-MAD or PET-OMat) where that lies near the starting structure, and from the starting structure too where the guess goes far. A few collinear magnetic orders are tried wherever a moment survives, and the relaxation keeps the starting symmetry unless such an order lowers it. All this is at 0 K, for perfectly ordered crystals, without zero-point energy, spin–orbit coupling, a Hubbard U or long-range dispersion forces. VASP gives the energies, forces and stresses, and our own optimiser moves the atoms and the cell, with the stress corrected for the finite cutoff. In our tests, runs on one structure settled in states up to 0.17 eV per atom apart, and volumes were up to 8% too small."}, "structure": {"cell": {"a": 5.387, "b": 4.051, "c": 7.789}, "sites": [["Pd", "4c", 0.0441, 0.25, 0.2137], ["Pd", "4c", 0.1656, 0.25, 0.5668], ["Al", "4c", 0.1932, 0.25, 0.895]], "relaxed_in": "MS2", "starting_structure": "a calculated one from the Materials Project", "before_relaxation": {"space_group": "Pnma", "cell": {"a": 5.42, "b": 4.072, "c": 7.813}, "sites": [["Pd", "4c", 0.0426, 0.25, 0.2118], ["Pd", "4c", 0.1658, 0.25, 0.5661], ["Al", "4c", 0.1946, 0.25, 0.8949]]}}, "values": {"volume_Å3_per_atom": 14.17, "density_g_per_cm3": 9.37, "formation_energy_eV_per_atom": -0.842, "band_gap_eV": 0.0, "magnetic_order": "none"}, "notes_on_the_results": {"notes": ["Relaxed Pd₂Al: space group Pnma, 12 atoms in the primitive cell, 14.17 Å³ per atom, 9.37 g/cm³", "Neighbours: Pd1 has 5 Al (2 at 2.54, 1 at 2.61 and 2 at 2.85 Å) and 8 Pd at 2.75 to 2.99 Å. Pd2 has 5 Al (2 at 2.54, 2 at 2.56 and 1 at 2.86 Å) and 8 Pd at 2.80 to 2.99 Å. Al has 10 Pd at 2.54 to 2.86 Å. The shortest Al–Al distance is 3.33 Å.", "Formation energy: −0.842 eV per atom, from fcc Pd (space group Fm-3m, ferromagnetic in MS2, unlike the real metal) and fcc Al (space group Fm-3m).", "Magnetism: no moments. No lower state came from starting with parallel spins.", "Band gap (MS2): none, so it is a metal. The density of states at the Fermi level, averaged over about 0.1 eV, is 0.40 per eV per atom."]}, "run_times": {"this_calculation": ["VASP, MS2 single point, 3 runs (12 atoms, light settings): from 2.8 min (140 k-points) to 6.7 min (140 k-points, spin-polarised) on 4 vCPUs (AMD EPYC), summing to 13 min.", "VASP, MS2 single point (12 atoms, 280 k-points): 5.5 min on 16 vCPUs (AMD EPYC).", "The learned potential PET-OMat, finite-difference Hessian to precondition DFT's relaxation (12 atoms): 11 s on 4 vCPUs (AMD EPYC).", "VASP, MS2 relaxation (12 atoms, 120 k-points, 3 steps): 6.7 min on 16 vCPUs (AMD EPYC).", "VASP, MS2 single point with band energies (12 atoms, 280 k-points, bands at 150 k-points): 8.5 min on 16 vCPUs (Intel Xeon).", "Together these used 6.4 vCPU-hours."]}}